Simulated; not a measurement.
{"material": "P4/mmm BaNb₄O₆(001) on I-43d Cu₁₅Si₄(100)", "family": "joints between two conductors", "design": {"substrate": "Cu15Si4", "film": "BaNb4O6", "fit": 1}, "method": "One abrupt interface between two stoichiometric slabs in vacuum, at 0 K, with the film strained to the substrate. Indices are on the axes of each space group's standard setting. Each crystal was relaxed beforehand in r²SCAN+rVV10 in VASP. The learned potential PET-MAD ranked its faces and endings, and with D3 chose the arrangement, and but for magnetic metals and some other magnets set the film's thinning and inner displacements and each slab's far face, which DFT holds as they are. r²SCAN+rVV10 in our DFT code (PAW, 480 eV, dipole correction) relaxed up to 6 Å on each side of the interface, and the same atoms of each slab alone, for up to three pairs of endings. The values are those of the pair with the highest work of separation less the cost of its two cuts, which is the potential's less what the bare slabs gain in DFT.", "check_against_measurements": {"summary": "The works were compared with published values for 30 pairs. The 6 pairs of solid elements, whose values rest on estimated surface energies, were 0.27 J/m² off (root mean square), but the 24 of a metal on a carbide, nitride or boride, mostly measured as liquid drops and then raised by 28% (the median by which the solid metals' calculated surface energies exceed their liquids' measured surface tensions), were 1.3 J/m² too high on average, and their differences hardly beat predicting none (1.15 against 1.26 J/m²). The work functions of 41 faces, nearly all of elements, were 0.31 eV off, and 0.11 eV too low on average. Works between other compounds, and the distance, are unchecked. About a fifth of the library was added after this comparison: most of its magnets, ordered alloys and semimetals, every crystal of over 24 atoms, and those with Pr, Nd or a noble gas.", "properties": {"work of separation": {"bar": "missed, with an error in a change of 1.18 J/m², against a bar of 0.45 and 1.44 for predicting no change", "least_change_taken_as_resolved": "1.45 J/m²"}, "contact potential": {"bar": "missed, with an error in a change of 0.41 eV, against a bar of 0.30 and 0.82 for predicting no change", "least_change_taken_as_resolved": "0.45 eV"}}}, "warnings": ["Only those faces of Cu₁₅Si₄ that have small cells were tried, so it may have one of lower energy.", "Nothing tests how far the two crystals would react in time, or whether this interface could be grown. Other faces, endings or oxygen contents can give very different values."], "substrate": {"formula": "Cu15Si4", "space_group": "I-43d", "lattice_lengths_A": [9.591, 9.591, 9.591], "face": "(100)", "cells_in_the_ending": 1, "outer_planes_before_relaxing": "Cu₂Si₂, Cu₄ at 0.6 Å, Cu₃ at 0.9 Å, Cu₂ at 1.2 Å", "on_the_relaxed_bare_face": "each element's outermost atom lies at a depth of 0.0 Å for Si and 0.1 Å for Cu", "bare_work_function_eV": 4.75}, "film": {"formula": "BaNb4O6", "space_group": "P4/mmm", "lattice_lengths_A": [4.181, 4.181, 8.195], "face": "(001)", "cells_in_the_ending": 1, "outer_planes_before_relaxing": "NbO₂, Nb₂O at 2.1 Å", "on_the_relaxed_bare_face": "each element's outermost atom lies at a depth of 0.0 Å for O, 0.1 Å for Nb and 6.1 Å for Ba", "note": "The lattice lengths are the unstrained crystal's, and the bare levels the strained film's.", "bare_work_function_eV": 3.43}, "fit": "5 cells of BaNb₄O₆(001) on 1 of Cu₁₅Si₄(100), with [2-10] along [001], in 92.0 Å² and 205 atoms; the film is strained by +2.6% and +2.6% in the plane and −1.8% along its normal", "values": {"work_of_separation_J_per_m2": 1.37, "shortest_distance_across_A": 1.79, "contact_potential_eV": -1.32}, "standard_errors": {"work_of_separation_J_per_m2": 0.01, "contact_potential_eV": 1.01, "shortest_distance_across_A": 0.05}, "definitions": {"work_of_separation_J_per_m2": "The energy to part the interface into two relaxed slabs, with the film still strained.", "shortest_distance_across_A": "The shortest distance between an atom of the substrate and one of the film.", "contact_potential_eV": "The film's work function less the substrate's, on the bare faces that join.", "standard_errors": "Rough allowances for tied endings, a field in a slab, charge in r²SCAN's bands or a semimetal's gap on the k-mesh. They aren't statistical, and leave out the method's own error."}, "search": ["the learned potential PET-MAD, with D3's dispersion, relaxed 96 placings of 6 pairs of endings, and has a work of separation of 1.63 J/m² for this one", "Cu₁₅Si₄ ends, before relaxing and in one cell of its face, in Cu₂Si₂, Cu₄ at 0.6 Å, Cu₃ at 0.9 Å, Cu₂ at 1.2 Å", "BaNb₄O₆ ends, before relaxing and in one cell of its face, in NbO₂, Nb₂O at 2.1 Å"], "other_endings": ["in the same DFT with Cu₁₅Si₄ ending in Cu, Cu₂Si₂ at 0.4 Å, Cu₄ at 1.0 Å, Cu₃ at 1.3 Å (the cut goes through a plane of Cu₂, and leaves it partly filled, with Cu) and BaNb₄O₆ ending in BaO, NbO₂ at 2.0 Å, which ranks 0.01 J/m² behind: contact potential −3.34 eV and work of separation 1.35 J/m², with a bare work function of 4.72 eV for Cu₁₅Si₄, a bare work function of 1.38 eV for BaNb₄O₆ and O–Si nearest across (its joined cell's furthest atom, of Cu, moved 1.87 Å; less sure, for a rearranged joined cell)", "in the same DFT with Cu₁₅Si₄ ending in Cu, Cu₂Si₂ at 0.4 Å, Cu₄ at 1.0 Å, Cu₃ at 1.3 Å (the cut goes through a plane of Cu₂, and leaves it partly filled, with Cu), which ranks 0.10 J/m² behind: contact potential −1.29 eV and work of separation 1.27 J/m², with a bare work function of 4.72 eV for Cu₁₅Si₄ and O–Si nearest across (its joined cell's furthest atom, of Cu, moved 0.76 Å)", "another pair of endings ties with the first, in this ranking or in the potential's alone, so its values could have come first"], "bonding": "shortest distance across 1.79 Å (O–Si, the film's atom first); contacts within 1.17 times their covalent radii and 0.7 Å of both atoms' shortest: O–Si 2.2 per nm² at 1.79 Å, O–Cu 4.3 per nm² at 1.99–2.22 Å, Nb–Cu 6.5 per nm² at 2.65–3.27 Å", "structure": {"cell_A": [[9.591, 0.0, 0.0], [0.0, 9.591, 0.0], [0.0, 0.0, 40.32]], "symbols": "Cu Cu Cu Cu Si Si Cu Cu Cu Cu Cu Cu Cu Cu Cu Si Si Cu Cu Cu Cu Cu Cu Si Si Cu Cu Cu Cu Cu Cu Cu Cu Cu Si Si Cu Cu Cu Cu Cu Cu Si Si Cu Cu Cu Cu Cu Cu Cu Cu Cu Si Si Cu Cu Cu Cu Cu Cu Si Si Cu Cu Cu Cu Cu Cu Cu Cu Cu Si Si Cu Cu Cu Cu Cu Cu Si Si Cu Cu Cu Cu Cu Cu Cu Cu Cu Si Si Cu Cu Ba O O O Nb Nb Nb O Nb O O Ba O O O Nb Nb Nb O Nb O O Ba O O O Nb Nb Nb O Nb O O Ba O O O Nb Nb Nb O Nb O O Ba O O O Nb Nb Nb O Nb O O Ba O O O Nb Nb Nb O Nb O O Ba O O O Nb Nb Nb O Nb O O Ba O O O Nb Nb Nb O Nb O O Ba O O O Nb Nb Nb O Nb O O Ba O O O Nb Nb Nb O Nb O O", "substrate_atoms": 95, "positions_from_the_learned_potential_A": [[0.24, 5.95, 6.65], [4.55, 3.64, 6.65], [1.48, 3.81, 6.82], [3.31, 5.78, 6.82], [2.96, 1.91, 6.86], [1.84, 7.68, 6.87], [1.18, 0.39, 7.21], [3.62, 9.2, 7.21], [5.7, 7.57, 7.55], [8.68, 2.02, 7.56], [7.2, 9.58, 7.56], [9.16, 8.06, 7.64], [5.23, 1.52, 7.63], [6.79, 3.5, 7.85], [7.59, 6.09, 7.86], [5.22, 5.28, 8.24], [9.17, 4.31, 8.24], [1.65, 5.87, 8.57], [3.14, 3.73, 8.57], [3.61, 7.27, 8.79], [1.18, 2.31, 8.79], [1.53, 8.49, 9.19], [3.27, 1.1, 9.19], [5.23, 9.2, 9.16], [9.16, 0.39, 9.16], [6.83, 1.38, 9.54], [7.56, 8.21, 9.54], [5.18, 3.27, 9.83], [9.2, 6.31, 9.84], [7.19, 4.79, 9.92], [5.64, 6.8, 10.09], [8.74, 2.79, 10.09], [1.03, 4.37, 10.32], [3.76, 5.22, 10.33], [2.81, 2.82, 10.78], [1.99, 6.77, 10.77], [3.5, 8.78, 10.8], [1.29, 0.81, 10.8], [4.84, 1.22, 11.14], [9.55, 8.37, 11.14], [6.14, 8.76, 11.49], [8.25, 0.83, 11.49], [7.62, 6.77, 11.57], [6.77, 2.83, 11.57], [5.87, 5.17, 11.97], [8.51, 4.42, 11.97], [0.84, 2.77, 12.21], [3.96, 6.82, 12.21], [2.4, 4.8, 12.33], [4.42, 3.24, 12.45], [0.37, 6.35, 12.45], [2.05, 8.31, 12.69], [2.77, 1.31, 12.68], [0.41, 0.44, 13.09], [4.38, 9.18, 13.11], [6.34, 1.03, 13.18], [7.99, 8.55, 13.16], [8.38, 2.3, 13.48], [5.94, 7.25, 13.57], [6.31, 3.66, 13.91], [7.96, 5.9, 13.79], [0.46, 4.39, 13.89], [4.37, 5.24, 13.98], [2.07, 6.05, 14.45], [2.71, 3.48, 14.36], [0.4, 8.0, 14.44], [4.41, 1.66, 14.55], [2.38, 0.07, 14.74], [0.81, 2.03, 14.86], [3.89, 7.6, 14.83], [5.78, 9.27, 15.2], [8.54, 0.28, 15.16], [7.52, 7.63, 15.44], [6.82, 1.9, 15.45], [8.34, 3.87, 15.35], [6.23, 5.59, 15.49], [9.46, 5.99, 15.69], [4.64, 3.76, 15.91], [1.25, 3.99, 16.35], [3.36, 6.0, 16.68], [2.82, 2.02, 16.39], [1.9, 7.76, 16.28], [1.16, 0.43, 16.91], [3.71, 9.27, 16.8], [5.5, 7.5, 16.9], [8.81, 1.95, 16.87], [7.11, 9.52, 17.29], [9.23, 8.16, 16.9], [5.14, 1.56, 17.02], [6.79, 3.59, 17.15], [7.71, 6.15, 17.48], [5.3, 5.31, 17.77], [9.07, 4.09, 17.82], [0.96, 6.09, 17.78], [3.21, 3.84, 17.83], [8.09, 1.51, 33.52], [7.12, 4.4, 33.67], [9.05, 3.43, 31.78], [6.17, 2.48, 31.78], [7.13, 4.39, 31.67], [9.05, 3.44, 29.67], [6.17, 2.47, 29.67], [8.09, 1.52, 29.7], [7.13, 4.4, 27.7], [9.05, 3.44, 27.59], [6.17, 2.48, 27.58], [8.09, 1.52, 25.65], [7.13, 4.4, 25.65], [9.06, 3.44, 23.7], [6.19, 2.48, 23.75], [7.14, 4.39, 23.62], [9.11, 3.41, 21.62], [6.16, 2.44, 21.64], [8.1, 1.52, 21.65], [7.11, 4.4, 19.71], [9.12, 3.56, 19.51], [6.18, 2.5, 19.62], [0.42, 5.35, 33.52], [9.04, 8.24, 33.67], [1.37, 7.27, 31.78], [8.09, 6.31, 31.78], [9.05, 8.23, 31.67], [1.38, 7.27, 29.67], [8.09, 6.31, 29.67], [0.42, 5.36, 29.7], [9.05, 8.23, 27.7], [1.38, 7.27, 27.59], [8.09, 6.31, 27.58], [0.42, 5.35, 25.65], [9.05, 8.23, 25.65], [1.37, 7.27, 23.73], [8.08, 6.31, 23.74], [9.04, 8.24, 23.62], [1.37, 7.26, 21.62], [8.1, 6.35, 21.65], [0.42, 5.35, 21.65], [9.02, 8.27, 19.59], [1.33, 7.19, 19.55], [8.0, 6.37, 19.62], [4.26, 3.43, 33.52], [3.29, 6.32, 33.67], [5.21, 5.35, 31.78], [2.34, 4.39, 31.78], [3.3, 6.31, 31.67], [5.21, 5.35, 29.67], [2.34, 4.39, 29.67], [4.25, 3.44, 29.7], [3.3, 6.31, 27.7], [5.21, 5.36, 27.59], [2.34, 4.4, 27.58], [4.26, 3.44, 25.65], [3.29, 6.32, 25.65], [5.21, 5.36, 23.73], [2.34, 4.4, 23.73], [3.28, 6.32, 23.62], [5.17, 5.38, 21.67], [2.34, 4.39, 21.62], [4.26, 3.44, 21.68], [3.26, 6.4, 19.59], [5.21, 5.36, 19.54], [2.42, 4.33, 19.59], [6.17, 7.27, 33.52], [5.21, 0.56, 33.67], [7.13, 9.19, 31.78], [4.25, 8.23, 31.78], [5.21, 0.56, 31.67], [7.13, 9.19, 29.67], [4.25, 8.23, 29.67], [6.17, 7.27, 29.7], [5.21, 0.56, 27.7], [7.13, 9.19, 27.59], [4.26, 8.23, 27.58], [6.17, 7.27, 25.65], [5.21, 0.56, 25.65], [7.13, 9.2, 23.7], [4.26, 8.24, 23.72], [5.22, 0.56, 23.63], [7.13, 9.2, 21.59], [4.24, 8.23, 21.61], [6.16, 7.29, 21.67], [5.21, 0.56, 19.6], [7.14, 9.24, 19.48], [4.22, 8.24, 19.55], [2.34, 9.19, 33.52], [1.37, 2.48, 33.67], [3.29, 1.52, 31.78], [0.42, 0.56, 31.78], [1.38, 2.48, 31.67], [3.29, 1.52, 29.67], [0.42, 0.55, 29.67], [2.33, 9.19, 29.7], [1.38, 2.48, 27.7], [3.3, 1.52, 27.59], [0.42, 0.56, 27.58], [2.34, 9.19, 25.65], [1.38, 2.48, 25.65], [3.3, 1.51, 23.75], [0.42, 0.56, 23.71], [1.39, 2.47, 23.62], [3.31, 1.52, 21.64], [0.43, 0.57, 21.6], [2.33, 9.19, 21.68], [1.47, 2.36, 19.56], [3.31, 1.47, 19.61], [0.45, 0.54, 19.54]], "relaxed_positions_A": [[0.24, 5.95, 6.65], [4.55, 3.64, 6.65], [1.48, 3.81, 6.82], [3.31, 5.78, 6.82], [2.96, 1.91, 6.86], [1.84, 7.68, 6.87], [1.18, 0.39, 7.21], [3.62, 9.2, 7.21], [5.7, 7.57, 7.55], [8.68, 2.02, 7.56], [7.2, 9.58, 7.56], [9.16, 8.06, 7.64], [5.23, 1.52, 7.63], [6.79, 3.5, 7.85], [7.59, 6.09, 7.86], [5.22, 5.28, 8.24], [9.17, 4.31, 8.24], [1.65, 5.87, 8.57], [3.14, 3.73, 8.57], [3.61, 7.27, 8.79], [1.18, 2.31, 8.79], [1.53, 8.49, 9.19], [3.27, 1.1, 9.19], [5.23, 9.2, 9.16], [9.16, 0.39, 9.16], [6.83, 1.38, 9.54], [7.56, 8.21, 9.54], [5.18, 3.27, 9.83], [9.2, 6.31, 9.84], [7.19, 4.79, 9.92], [5.64, 6.8, 10.09], [8.74, 2.79, 10.09], [1.03, 4.37, 10.32], [3.76, 5.22, 10.33], [2.81, 2.82, 10.78], [1.99, 6.77, 10.77], [3.5, 8.78, 10.8], [1.29, 0.81, 10.8], [4.84, 1.22, 11.14], [9.55, 8.37, 11.14], [6.14, 8.76, 11.49], [8.25, 0.83, 11.49], [7.62, 6.77, 11.57], [6.77, 2.83, 11.57], [5.87, 5.17, 11.97], [8.51, 4.42, 11.97], [0.84, 2.77, 12.21], [3.96, 6.82, 12.21], [2.4, 4.8, 12.33], [4.42, 3.24, 12.45], [0.37, 6.35, 12.45], [2.05, 8.3, 12.7], [2.76, 1.32, 12.71], [0.42, 0.43, 13.09], [4.37, 9.18, 13.12], [6.34, 1.04, 13.18], [8.0, 8.56, 13.16], [8.39, 2.29, 13.48], [5.95, 7.26, 13.57], [6.31, 3.66, 13.9], [7.98, 5.91, 13.8], [0.47, 4.38, 13.92], [4.37, 5.25, 14.01], [2.07, 6.06, 14.47], [2.75, 3.51, 14.4], [0.39, 7.99, 14.46], [4.4, 1.65, 14.55], [2.39, 0.05, 14.76], [0.86, 2.03, 14.82], [3.9, 7.59, 14.84], [5.79, 9.27, 15.21], [8.56, 0.3, 15.18], [7.55, 7.64, 15.48], [6.82, 1.91, 15.48], [8.31, 3.88, 15.31], [6.27, 5.59, 15.5], [9.44, 5.97, 15.73], [4.71, 3.72, 15.94], [1.24, 3.94, 16.38], [3.37, 6.01, 16.71], [2.83, 2.02, 16.45], [1.91, 7.76, 16.31], [1.17, 0.44, 16.92], [3.69, 9.26, 16.84], [5.49, 7.5, 16.89], [8.87, 2.02, 16.84], [7.16, 9.52, 17.31], [9.25, 8.16, 16.93], [5.16, 1.52, 17.04], [6.84, 3.59, 17.19], [7.67, 6.2, 17.53], [5.3, 5.29, 17.78], [9.09, 4.12, 17.85], [0.99, 6.07, 17.8], [3.21, 3.87, 17.84], [8.1, 1.52, 33.54], [7.13, 4.41, 33.7], [9.05, 3.44, 31.81], [6.18, 2.48, 31.81], [7.14, 4.4, 31.7], [9.05, 3.44, 29.7], [6.18, 2.48, 29.69], [8.09, 1.53, 29.73], [7.14, 4.4, 27.73], [9.06, 3.45, 27.61], [6.18, 2.49, 27.61], [8.1, 1.53, 25.68], [7.14, 4.41, 25.68], [9.07, 3.45, 23.73], [6.19, 2.48, 23.76], [7.14, 4.41, 23.63], [9.07, 3.44, 21.65], [6.18, 2.47, 21.66], [8.12, 1.53, 21.64], [7.12, 4.39, 19.7], [9.15, 3.58, 19.55], [6.18, 2.49, 19.64], [0.43, 5.36, 33.54], [9.05, 8.25, 33.7], [1.38, 7.28, 31.81], [8.1, 6.32, 31.81], [9.06, 8.24, 31.7], [1.38, 7.28, 29.7], [8.1, 6.32, 29.69], [0.42, 5.36, 29.73], [9.06, 8.24, 27.73], [1.38, 7.28, 27.61], [8.1, 6.32, 27.61], [0.43, 5.36, 25.68], [9.06, 8.24, 25.68], [1.37, 7.28, 23.75], [8.09, 6.33, 23.75], [9.05, 8.25, 23.63], [1.38, 7.27, 21.66], [8.1, 6.34, 21.66], [0.43, 5.36, 21.65], [9.04, 8.3, 19.59], [1.32, 7.21, 19.58], [8.03, 6.39, 19.64], [4.26, 3.44, 33.54], [3.29, 6.33, 33.7], [5.22, 5.36, 31.81], [2.34, 4.4, 31.81], [3.3, 6.32, 31.7], [5.22, 5.36, 29.7], [2.34, 4.4, 29.69], [4.26, 3.45, 29.73], [3.3, 6.32, 27.73], [5.22, 5.36, 27.61], [2.34, 4.4, 27.61], [4.26, 3.44, 25.68], [3.3, 6.32, 25.68], [5.22, 5.37, 23.74], [2.35, 4.4, 23.74], [3.29, 6.32, 23.63], [5.2, 5.37, 21.67], [2.35, 4.4, 21.64], [4.27, 3.45, 21.67], [3.23, 6.43, 19.59], [5.21, 5.38, 19.56], [2.43, 4.35, 19.61], [6.18, 7.28, 33.54], [5.21, 0.57, 33.7], [7.13, 9.2, 31.81], [4.26, 8.24, 31.81], [5.22, 0.57, 31.7], [7.14, 9.2, 29.7], [4.26, 8.24, 29.69], [6.18, 7.28, 29.73], [5.22, 0.57, 27.73], [7.14, 9.2, 27.61], [4.26, 8.24, 27.61], [6.18, 7.28, 25.68], [5.22, 0.57, 25.68], [7.14, 9.2, 23.71], [4.26, 8.24, 23.74], [5.23, 0.56, 23.64], [7.13, 9.21, 21.61], [4.25, 8.24, 21.63], [6.17, 7.29, 21.66], [5.21, 0.54, 19.59], [7.15, 9.23, 19.51], [4.23, 8.25, 19.58], [2.34, 9.2, 33.54], [1.38, 2.49, 33.7], [3.3, 1.52, 31.81], [0.42, 0.57, 31.81], [1.38, 2.48, 31.7], [3.3, 1.53, 29.7], [0.42, 0.56, 29.69], [2.34, 9.2, 29.73], [1.38, 2.49, 27.73], [3.3, 1.53, 27.61], [0.43, 0.57, 27.61], [2.34, 9.2, 25.68], [1.38, 2.49, 25.68], [3.3, 1.52, 23.76], [0.42, 0.57, 23.74], [1.39, 2.49, 23.64], [3.29, 1.53, 21.67], [0.44, 0.57, 21.64], [2.34, 9.19, 21.67], [1.52, 2.33, 19.54], [3.34, 1.47, 19.63], [0.45, 0.56, 19.58]], "largest_force_eV_per_A": 0.028}, "run_times": ["structure search with the learned potential PET-MAD and D3 (205 atoms): 830 s on 16 vCPUs (AMD EPYC).", "r²SCAN+rVV10 relaxation of a slab in our DFT code, 7 runs (95 to 205 atoms): 108 to 1,798 s each on 16 vCPUs (Intel Xeon).", "r²SCAN+rVV10 single point of a slab in our DFT code, 3 runs (205 atoms): 336 to 567 s each on 60 vCPUs (AMD EPYC, Intel Xeon).", "r²SCAN+rVV10 single point of a slab in our DFT code, 4 runs (95 to 110 atoms): 122 to 274 s each on 16 vCPUs (Intel Xeon)."]}